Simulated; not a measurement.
{"material": "amorphous SiO₂/largely crystalline HfO₂ with an oxide layer of 75% Ta and 25% Zr", "family": "dipole layers between amorphous silica and largely crystalline hafnia", "design": {"dopant": "Zr", "codopant": "Ta", "share": 75}, "added_cations_1e14_per_cm2": {"Ta": 5.44, "Zr": 1.81}, "method": "Learned potentials made this structure. NEP89 quenched the two films, and PET-MAD relaxed them, and then, with every mass set to 25 u, melted the middle of the stack at 5000 K, held it at 3200 K for 4.5 ps, cooled it to 1400 K in 9 ps and then to 100 K, and relaxed it. r²SCAN at 500 eV (PAW, Γ point, dipole correction) then relaxed it for up to 12 steps, towards 0.12 eV/Å. Atoms tagged 0 stayed where the potentials put them, and those tagged 2 moved as one body. The undoped stacks' and crystalline oxides' values were calculated beforehand in the DFT code, with the same PAW files. A threshold shift is the vacuum step of a blank, which is the same stack with a layer of HfO₂, less this stack's.", "check_against_measurements": "This method missed its check: for six elements, differences between mean shifts were 0.32 V off, where 0.25 was allowed and predicting no change gives 0.44. That supports a large change's direction, and not its size. The other quantities are unchecked. No measured shift was compared for Zr.", "limits": "There is no silicon channel, gate metal or fixed charge, and the layer was put at the interface by hand. The potentials have no explicit long-range electrostatics. PET-MAD's energies favour large dipoles more than r²SCAN's do, so it probably exaggerates differences between layers. The slab's free faces can set its gap. The melt's height is fixed by an assumed volume for each oxide, which the added thickness mostly repeats.", "note": "This is one small glass. Its step scatters from glass to glass by 0.6 to 1.2 V, depending on the layer, so only the mean of many is a prediction. A state's shares are as the DFT code divides it among the atoms, and another division would give other shares.", "zero_of_the_shifts": "The blank only adds HfO₂ to HfO₂, which should shift nothing, yet its vacuum step lies 0.26 ± 0.05 V from that of the stack with no layer, for an unknown cause. So the zero of these shifts is unsure by about that much, and those from the blank were mostly more negative than the measured ones. This layer's mean shift is negative from the blank and positive from the stack with no layer, so the calculation doesn't show which way it moves a threshold.", "threshold_shift_of_all_cells_V": {"mean": -0.092, "standard_error": 0.071, "cells": 126, "mean_from_the_stack_with_no_layer": 0.18}, "r2SCAN": {"vacuum_step_hafnia_less_silica_eV": -2.081, "slab_gap_eV": 4.124, "highest_filled_state_shares": {"Si": 0.01, "O": 0.96, "Hf": 0.01, "Ta": 0.02, "Zr": 0.0}, "lowest_empty_state_shares": {"Si": 0.0, "O": 0.39, "Hf": 0.22, "Ta": 0.39, "Zr": 0.0}, "threshold_shift_V": 0.388, "largest_force_left_eV_per_angstrom": 0.461, "dopants": {"Ta": {"effective_coordination_number": 4.79, "oxygen_bond_angstrom": 1.927, "share_of_its_oxygens_on_Si": 0.34, "share_of_its_oxygens_on_Hf": 0.59}, "Zr": {"effective_coordination_number": 4.39, "oxygen_bond_angstrom": 2.012, "share_of_its_oxygens_on_Si": 0.38, "share_of_its_oxygens_on_Hf": 0.25}}, "Si_O_Si_bridges": 42, "oxygens_on_one_Si": 13, "O_O_bonds": 0}, "structure_from_the_learned_potentials": {"cell_angstrom": [10.5, 10.5, 30.0], "elements": "Si O O O O O Si O O O O O Si Si O Si O O O Si O O O Si O Si Si Si O O Si Si O Si Si Si O O O Si Si O Si O O Si O O O O O Si O Si O O O O Si O Si O Si O O O O O O O O O O O O O O O Hf Hf O O O O O Hf Hf Hf Hf O O O O O O O Hf O Hf Hf O Hf O Hf Hf O O O O O Hf O O O O O O Hf O O O Hf O O Hf Hf O Hf O O Hf O Hf Hf O Hf O O O O O O Hf Hf Ta O O O Ta O O O Ta O Ta Ta O Zr O O O O O O O Zr Ta O O O O", "tags": "110111110011111110000100100001110110001000001000001010101010001011100111111222121221212111212211212222212221112112122112121111122212212211122211111111111111111111111111111", "positions_angstrom": [[8.958, 2.888, 11.508], [9.784, 8.15, 13.861], [5.498, 1.942, 7.967], [5.424, 8.273, 12.169], [7.519, 2.228, 11.901], [3.982, 7.383, 10.152], [2.591, 6.73, 9.635], [0.713, 6.034, 12.966], [8.62, 5.064, 6.868], [3.021, 6.167, 8.174], [5.761, 4.13, 13.17], [8.447, 4.324, 11.023], [5.493, 7.576, 10.725], [6.326, 2.592, 12.962], [7.907, 10.105, 15.002], [8.128, 6.031, 15.728], [5.974, 3.195, 18.446], [2.45, 4.68, 5.965], [6.457, 4.384, 8.196], [3.416, 8.642, 6.429], [3.221, 0.674, 7.607], [8.4, 6.074, 9.269], [1.993, 8.897, 7.224], [6.089, 3.212, 7.145], [7.802, 7.581, 15.369], [8.752, 9.887, 7.49], [2.376, 6.126, 6.659], [6.188, 8.374, 7.98], [5.011, 3.895, 6.142], [3.783, 1.608, 10.099], [8.862, 8.794, 15.102], [3.664, 1.334, 11.716], [9.232, 0.253, 6.19], [7.997, 5.843, 10.814], [9.734, 6.613, 13.258], [0.744, 7.982, 7.751], [3.233, 3.182, 7.96], [9.786, 8.64, 7.662], [1.243, 7.623, 9.293], [7.53, 5.58, 7.984], [8.826, 3.444, 6.769], [0.48, 1.343, 7.808], [0.002, 1.269, 6.248], [3.533, 9.895, 5.398], [2.173, 5.692, 10.817], [3.462, 3.5, 6.361], [7.404, 2.807, 6.297], [4.726, 8.61, 7.362], [8.807, 0.345, 8.809], [3.287, 2.171, 5.454], [2.991, 7.337, 12.725], [3.953, 1.818, 8.509], [6.45, 0.097, 18.975], [2.821, 0.724, 6.001], [8.82, 6.695, 11.927], [9.991, 2.781, 5.841], [3.497, 10.227, 11.974], [9.069, 2.975, 8.311], [2.258, 5.952, 12.431], [6.768, 6.92, 7.561], [9.789, 1.638, 8.868], [0.836, 6.633, 6.821], [4.485, 4.673, 14.077], [7.237, 9.408, 7.316], [2.377, 1.967, 12.441], [9.88, 2.013, 10.452], [1.374, 3.661, 15.142], [3.229, 7.18, 5.748], [1.272, 0.677, 5.487], [6.405, 6.219, 10.899], [5.212, 1.261, 16.638], [6.199, 8.52, 9.592], [1.208, 0.029, 18.97], [8.988, 5.388, 20.853], [8.985, 1.879, 20.898], [10.106, 5.34, 24.553], [2.049, 5.346, 24.592], [7.617, 3.598, 22.784], [2.507, 1.589, 19.17], [0.901, 0.091, 24.172], [8.957, 0.114, 19.073], [10.143, 3.59, 22.595], [2.05, 8.84, 24.592], [2.31, 8.82, 17.22], [4.85, 5.352, 24.534], [10.382, 0.144, 20.513], [3.481, 8.845, 23.057], [10.255, 3.67, 20.424], [2.462, 5.415, 19.184], [1.036, 5.266, 20.703], [4.852, 1.852, 24.535], [9.022, 8.944, 20.953], [10.143, 7.092, 22.596], [4.892, 7.097, 22.575], [3.752, 10.487, 19.018], [6.334, 8.628, 20.431], [8.734, 5.348, 23.08], [0.981, 2.061, 20.437], [8.733, 1.848, 23.079], [0.901, 7.093, 24.174], [7.619, 7.1, 22.784], [6.142, 0.1, 24.167], [4.851, 8.849, 24.531], [2.419, 8.809, 19.278], [0.902, 3.592, 24.174], [2.363, 0.092, 22.774], [4.891, 3.595, 22.579], [3.705, 7.123, 19.01], [6.695, 5.383, 16.088], [3.762, 5.334, 20.884], [6.143, 3.599, 24.167], [3.515, 3.484, 19.102], [3.874, 5.155, 17.323], [7.291, 5.35, 24.597], [3.812, 8.812, 20.94], [2.365, 3.595, 22.777], [10.106, 8.848, 24.551], [6.09, 9.988, 16.245], [3.746, 1.73, 20.912], [2.052, 1.841, 24.592], [5.007, 8.272, 16.651], [6.143, 7.1, 24.164], [6.322, 5.185, 20.482], [8.753, 7.274, 19.174], [5.126, 6.954, 20.401], [7.833, 5.455, 19.047], [1.192, 7.076, 18.955], [3.482, 1.845, 23.06], [7.293, 1.851, 24.602], [7.615, 0.101, 22.785], [5.075, 3.517, 20.435], [7.29, 8.851, 24.598], [3.481, 5.347, 23.059], [5.103, 0.038, 20.492], [2.362, 7.095, 22.772], [8.733, 8.851, 23.078], [6.203, 6.541, 18.425], [10.235, 1.047, 14.701], [0.919, 4.245, 18.312], [4.89, 0.098, 22.578], [10.11, 1.842, 24.548], [10.141, 0.088, 22.593], [10.371, 7.125, 20.504], [7.63, 1.831, 19.12], [8.564, 1.712, 15.399], [3.138, 4.766, 13.134], [10.063, 9.026, 16.182], [4.369, 3.528, 15.252], [3.95, 8.939, 13.24], [8.994, 5.726, 17.071], [2.337, 9.095, 14.441], [4.633, 6.122, 14.811], [1.315, 8.342, 15.816], [9.925, 3.08, 12.778], [4.43, 2.915, 17.052], [7.802, 9.057, 19.197], [5.044, 1.751, 12.456], [0.286, 4.665, 16.455], [6.278, 1.892, 20.684], [2.788, 2.082, 17.221], [7.858, 1.322, 17.058], [9.306, 3.315, 15.896], [8.733, 3.608, 18.974], [7.016, 2.163, 14.379], [1.149, 6.487, 15.901], [0.941, 2.369, 13.786], [5.143, 6.427, 16.713], [1.017, 8.837, 20.791], [5.095, 9.7, 14.494], [7.466, 8.949, 17.409], [9.096, 5.629, 14.443]]}, "structure_after_r2SCAN": {"cell_angstrom": [10.5, 10.5, 30.0], "elements": "Si O O O O O Si O O O O O Si Si O Si O O O Si O O O Si O Si Si Si O O Si Si O Si Si Si O O O Si Si O Si O O Si O O O O O Si O Si O O O O Si O Si O Si O O O O O O O O O O O O O O O Hf Hf O O O O O Hf Hf Hf Hf O O O O O O O Hf O Hf Hf O Hf O Hf Hf O O O O O Hf O O O O O O Hf O O O Hf O O Hf Hf O Hf O O Hf O Hf Hf O Hf O O O O O O Hf Hf Ta O O O Ta O O O Ta O Ta Ta O Zr O O O O O O O Zr Ta O O O O", "tags": "110111110011111110000100100001110110001000001000001010101010001011100111111222121221212111212211212222212221112112122112121111122212212211122211111111111111111111111111111", "positions_angstrom": [[8.798, 2.741, 11.466], [9.826, 7.745, 14.097], [5.498, 1.942, 7.967], [5.394, 8.178, 12.164], [7.268, 2.148, 11.538], [3.954, 7.351, 10.162], [2.57, 6.708, 9.621], [0.661, 5.775, 12.852], [8.62, 5.064, 6.868], [3.021, 6.167, 8.174], [5.76, 3.984, 13.02], [8.519, 4.29, 11.168], [5.479, 7.505, 10.71], [6.224, 2.418, 12.774], [7.888, 9.708, 14.822], [7.994, 5.548, 15.494], [6.132, 2.985, 18.194], [2.45, 4.68, 5.965], [6.457, 4.384, 8.196], [3.416, 8.642, 6.429], [3.221, 0.674, 7.607], [8.398, 5.985, 9.299], [1.993, 8.897, 7.224], [6.089, 3.212, 7.145], [7.679, 7.091, 15.146], [8.752, 9.887, 7.49], [2.376, 6.126, 6.659], [6.188, 8.374, 7.98], [5.011, 3.895, 6.142], [3.781, 1.523, 10.066], [8.703, 8.381, 15.388], [3.563, 1.155, 11.63], [9.232, 0.253, 6.19], [7.984, 5.772, 10.842], [9.693, 6.346, 13.24], [0.744, 7.982, 7.751], [3.233, 3.182, 7.96], [9.786, 8.64, 7.662], [1.238, 7.625, 9.295], [7.53, 5.58, 7.984], [8.826, 3.444, 6.769], [0.48, 1.343, 7.808], [0.002, 1.269, 6.248], [3.533, 9.895, 5.398], [2.141, 5.598, 10.722], [3.462, 3.5, 6.361], [7.404, 2.807, 6.297], [4.726, 8.61, 7.362], [8.807, 0.345, 8.809], [3.287, 2.171, 5.454], [2.962, 7.127, 12.713], [3.953, 1.818, 8.509], [6.447, -0.47, 18.441], [2.821, 0.724, 6.001], [8.782, 6.665, 11.944], [9.991, 2.781, 5.841], [3.425, 10.05, 11.877], [9.069, 2.975, 8.311], [2.218, 5.768, 12.339], [6.768, 6.92, 7.561], [9.789, 1.638, 8.868], [0.836, 6.633, 6.821], [4.452, 4.474, 13.905], [7.237, 9.408, 7.316], [2.21, 1.771, 12.233], [9.869, 2.007, 10.45], [1.385, 3.307, 14.897], [3.229, 7.18, 5.748], [1.272, 0.677, 5.487], [6.387, 6.142, 10.878], [5.272, 1.063, 16.476], [6.187, 8.474, 9.599], [1.251, -0.425, 18.591], [9.043, 4.888, 20.472], [9.053, 1.41, 20.532], [10.184, 4.862, 24.173], [2.126, 4.867, 24.212], [7.694, 3.119, 22.404], [2.552, 1.132, 18.782], [0.978, -0.388, 23.793], [8.954, -0.357, 18.755], [10.221, 3.111, 22.215], [2.128, 8.361, 24.212], [2.338, 8.32, 16.851], [4.928, 4.873, 24.154], [10.436, -0.309, 20.134], [3.559, 8.366, 22.678], [10.35, 3.205, 20.038], [2.527, 4.963, 18.836], [1.098, 4.813, 20.392], [4.93, 1.373, 24.156], [9.066, 8.47, 20.559], [10.22, 6.613, 22.216], [4.969, 6.618, 22.195], [3.794, 10.038, 18.618], [6.412, 8.23, 20.122], [8.812, 4.869, 22.7], [1.048, 1.582, 20.076], [8.811, 1.369, 22.7], [0.979, 6.614, 23.794], [7.697, 6.621, 22.404], [6.219, -0.379, 23.787], [4.928, 8.37, 24.152], [2.458, 8.365, 18.868], [0.98, 3.113, 23.794], [2.44, -0.387, 22.394], [4.968, 3.116, 22.199], [3.847, 6.698, 18.532], [6.563, 4.94, 15.951], [3.823, 4.918, 20.492], [6.221, 3.12, 23.787], [3.603, 3.009, 18.781], [3.859, 4.74, 17.08], [7.368, 4.871, 24.217], [3.867, 8.323, 20.539], [2.443, 3.116, 22.397], [10.184, 8.369, 24.172], [6.129, 9.78, 16.157], [3.807, 1.249, 20.536], [2.13, 1.362, 24.212], [5.156, 8.019, 16.538], [6.221, 6.621, 23.784], [6.371, 4.771, 20.22], [8.815, 6.773, 18.832], [5.198, 6.535, 20.05], [7.827, 4.907, 18.723], [1.294, 6.597, 18.621], [3.56, 1.366, 22.68], [7.371, 1.372, 24.222], [7.693, -0.378, 22.406], [5.17, 3.068, 20.081], [7.368, 8.372, 24.218], [3.559, 4.868, 22.68], [5.15, -0.434, 20.079], [2.44, 6.616, 22.393], [8.811, 8.372, 22.698], [6.322, 6.244, 18.196], [10.298, 0.551, 14.568], [0.949, 3.787, 18.047], [4.967, -0.381, 22.199], [10.188, 1.363, 24.168], [10.219, -0.391, 22.213], [10.445, 6.635, 20.137], [7.694, 1.379, 18.725], [8.581, 1.289, 15.036], [3.12, 4.566, 12.969], [10.098, 8.676, 16.261], [4.324, 3.249, 14.979], [3.868, 8.789, 13.192], [8.916, 5.228, 16.803], [2.149, 8.959, 14.212], [4.588, 5.903, 14.704], [1.185, 7.968, 15.498], [9.511, 2.546, 12.924], [4.393, 2.668, 16.769], [7.885, 8.528, 18.86], [4.875, 1.6, 12.453], [0.277, 4.275, 16.193], [6.322, 1.352, 20.238], [2.773, 1.755, 16.862], [7.837, 0.905, 16.713], [9.37, 2.821, 15.688], [8.817, 3.099, 18.618], [7.017, 1.856, 14.084], [1.094, 6.088, 15.648], [0.813, 1.993, 13.619], [5.088, 6.178, 16.592], [1.055, 8.376, 20.397], [4.933, 9.57, 14.489], [7.776, 8.558, 16.971], [9.027, 5.186, 14.242]]}, "run_times": ["melt and quench of 2 cells with the learned potential PET-MAD, 64 runs (171 atoms): 2,105 to 7,622 s each on 4 vCPUs (AMD EPYC, Intel Xeon).", "r²SCAN relaxation, 127 runs (171 atoms): 131 to 678 s each on 16 vCPUs (AMD EPYC, Intel Xeon).", "HSE06 single point, 4 runs (171 atoms): 549 to 724 s each on 16 vCPUs (AMD EPYC)."]}